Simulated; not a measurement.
{"material": "amorphous Al₄₈Hf₂₆Mg₂₁Si₅ oxynitride with 43% N", "family": "amorphous high-κ oxides", "design": {"base": "Al", "second": "Hf", "second_percent": 26, "third": "Si", "third_percent": 5, "fourth": "Mg", "fourth_percent": 21, "nitrogen": 43}, "nominal_atomic_percent": {"Al": 21.09, "Hf": 11.42, "Mg": 9.23, "N": 24.1, "O": 31.95, "Si": 2.2}, "method": "One cell of this glass, which learned potentials quenched from the melt and DFT then relaxed. One cell's values scatter about the glass's. Springs kept the hot anions from pairing. So fast a quench leaves more disorder than a real glass has, and the composition may really crystallise or unmix. VASP then calculated the cells in r²SCAN+rVV10 at one k-point, without spin. A cell counts as relaxed if no force is over 0.15 eV/Å. A learned potential proposes how the ions follow a strain or a field, and directions in which it slides are pinned. That can leave one cell's modulus a fifth too high. The moduli are Voigt's averages, an upper bound. Neighbours are counted within 1.32 times the cation's usual distance to its three nearest anions, and their means are over the cations. The mean bond length averages each kind of bond's median. The formation energy is from the elements' crystals and molecules, whose runs had their own cutoff and k-meshes, with no correction. The electrons' responses are plain r²SCAN's. The spectrum is of independent electrons on a finer mesh, with the empty bands raised by HSE06's shift. Tauc's line is fitted where α is 30,000 to 200,000 per cm, and no gap is given where it ends well below the cells' lowest transitions. The index is at 633 nm, from ε∞ in a finite field, with that spectrum's dispersion.", "check_against_measurements": {"summary": "Against measurements on dense films and bulk glasses of oxides and oxynitrides, this method's mean error, and its root-mean-square error in a change, were: density 1% low and 5% (45 cases); Young's modulus 18% low and 21% (29 cases); index 1% high and 3% (34 cases); dielectric constant κ 3% low and 37% (76 cases); Tauc gap 13% low and 23% (31 cases, and 1 with no value). Over amorphous materials of all sorts, they were 1% high and 2% for 50 bond lengths, and 1% high and 13% for 53 coordination numbers. No formation energy or thermal conductivity was compared.", "properties": {"density": {"bar": "met", "least_change_taken_as_resolved": "12%"}, "Young's modulus": {"bar": "missed, with an error in a change of 21% (23% among films), against a bar of 11% and 64% for predicting no change", "least_change_taken_as_resolved": "26%"}, "refractive index": {"bar": "missed, with an error in a change of 4.1% among films, against a bar of 3.5% and 19% for predicting no change", "least_change_taken_as_resolved": "7%"}, "dielectric constant κ": {"bar": "missed, with an error in a change of 37% (45% among films), against a bar of 15% and 90% for predicting no change", "least_change_taken_as_resolved": "57%"}, "Tauc gap": {"bar": "missed, with an error in a change of 23%, against a bar of 9% and 39% for predicting no change", "least_change_taken_as_resolved": "26%"}, "mean bond length": {"bar": "missed, with an error in a change of 2.7% among films, against a bar of 2% and 22% for predicting no change", "least_change_taken_as_resolved": "4%"}, "mean coordination number": {"bar": "missed, with an error in a change of 13% (15% among films), against a bar of 10% and 69% for predicting no change", "least_change_taken_as_resolved": "17%"}}}, "atoms_in_the_cell": {"Al": 20, "Hf": 12, "Mg": 9, "N": 24, "O": 31, "Si": 2}, "density_g_per_cm3": 5.392, "youngs_modulus_gpa": 174.516, "mean_coordination": 4.791, "mean_bond_length_angstrom": 1.993, "formation_energy_ev_per_atom": -2.422, "static_dielectric_constant": 13.255, "refractive_index": 2.033, "tauc_gap_ev": 4.0, "bulk_modulus_gpa": 133.291, "shear_modulus_gpa": 68.075, "electronic_dielectric_constant": 3.975, "hse06_gap_between_levels_at_gamma_ev": 3.855, "failures": [], "structure_from_the_learned_potential": {"cubic_cell_side_angstrom": 10.543, "positions_angstrom": {"Al": [[8.542, 7.579, 1.094], [8.273, 0.121, 7.803], [9.185, 1.605, 4.897], [9.656, 2.75, 8.084], [0.63, 6.663, 5.414], [7.646, 9.759, 4.691], [1.684, 0.525, 4.995], [4.27, 1.388, 6.301], [8.356, 6.34, 4.131], [2.145, 2.1, 8.568], [7.343, 3.347, 5.91], [10.33, 9.592, 5.709], [9.669, 5.691, 10.008], [2.809, 4.673, 10.355], [4.334, 6.625, 7.92], [3.153, 5.876, 5.139], [7.121, 7.978, 8.98], [6.646, 5.798, 0.991], [3.881, 6.107, 2.32], [7.68, 10.509, 1.771]], "Hf": [[4.811, 3.761, 7.685], [10.262, 10.133, 9.887], [2.383, 9.391, 8.098], [4.585, 2.784, 0.917], [6.06, 6.408, 5.765], [2.314, 0.425, 0.714], [4.717, 8.834, 0.65], [0.384, 3.117, 0.299], [4.621, 0.335, 3.142], [1.484, 7.554, 0.137], [7.418, 2.572, 9.79], [6.094, 7.874, 3.132]], "Mg": [[0.888, 5.177, 8.101], [7.691, 5.53, 8.313], [0.529, 5.756, 2.461], [2.353, 3.407, 2.748], [2.035, 8.517, 3.099], [1.682, 3.467, 5.864], [7.318, 2.736, 2.498], [4.378, 9.277, 5.87], [10.282, 10.317, 2.42]], "N": [[9.612, 6.161, 8.186], [7.666, 6.576, 2.42], [6.2, 6.968, 7.757], [4.398, 5.378, 6.464], [8.631, 8.939, 8.448], [4.324, 10.496, 7.555], [7.72, 6.638, 10.213], [9.226, 1.216, 8.956], [3.195, 2.599, 7.161], [5.18, 6.947, 1.287], [3.471, 0.495, 4.882], [4.649, 6.672, 4.048], [3.688, 4.496, 1.466], [9.165, 3.831, 9.753], [6.13, 9.615, 1.958], [0.946, 9.316, 1.013], [1.639, 0.413, 9.226], [2.442, 2.809, 10.273], [8.765, 10.54, 6.002], [1.134, 5.386, 10.101], [8.545, 0.233, 3.371], [7.449, 7.84, 4.803], [3.422, 9.608, 2.043], [0.636, 8.39, 8.873]], "O": [[6.963, 3.864, 7.76], [5.684, 2.501, 6.117], [10.09, 6.159, 4.132], [6.72, 0.844, 8.536], [7.625, 1.499, 0.884], [8.778, 9.359, 0.89], [0.788, 3.157, 7.942], [3.478, 7.927, 7.071], [3.856, 5.309, 9.041], [3.105, 1.699, 2.136], [3.184, 8.302, 9.791], [10.251, 7.932, 6.311], [5.821, 9.814, 4.594], [7.506, 5.134, 5.29], [8.947, 2.728, 6.494], [2.221, 6.819, 2.005], [0.704, 9.776, 4.106], [4.445, 0.459, 10.313], [5.539, 2.007, 2.536], [1.474, 5.456, 6.339], [6.642, 3.998, 0.977], [2.063, 7.306, 4.673], [0.545, 3.871, 2.059], [0.282, 1.212, 1.005], [7.954, 2.762, 4.294], [2.562, 4.43, 4.294], [10.096, 6.759, 0.955], [5.913, 9.173, 9.486], [5.351, 2.892, 9.56], [1.257, 10.185, 6.525], [0.545, 1.883, 4.883]], "Si": [[5.294, 0.084, 8.908], [9.845, 7.801, 7.978]]}}, "structure_relaxed_by_dft": {"cubic_cell_side_angstrom": 10.527, "positions_angstrom": {"Al": [[8.533, 7.567, 1.097], [8.259, 0.131, 7.791], [9.177, 1.606, 4.882], [9.629, 2.766, 8.067], [0.626, 6.656, 5.408], [7.637, 9.735, 4.703], [1.687, 0.528, 4.987], [4.267, 1.371, 6.288], [8.349, 6.309, 4.119], [2.149, 2.092, 8.55], [7.339, 3.333, 5.889], [10.313, 9.583, 5.686], [9.65, 5.691, 10.001], [2.81, 4.664, 10.341], [4.335, 6.602, 7.9], [3.153, 5.883, 5.14], [7.116, 7.97, 8.969], [6.641, 5.794, 0.996], [3.876, 6.093, 2.34], [7.664, 10.491, 1.778]], "Hf": [[4.807, 3.742, 7.671], [10.235, 10.129, 9.888], [2.356, 9.364, 8.083], [4.58, 2.784, 0.915], [6.072, 6.403, 5.768], [2.318, 0.417, 0.703], [4.715, 8.807, 0.648], [0.386, 3.121, 0.255], [4.607, 0.342, 3.123], [1.477, 7.533, 0.145], [7.415, 2.559, 9.776], [6.09, 7.87, 3.141]], "Mg": [[0.893, 5.176, 8.096], [7.681, 5.512, 8.314], [0.546, 5.731, 2.466], [2.339, 3.387, 2.745], [2.023, 8.515, 3.084], [1.684, 3.473, 5.842], [7.308, 2.752, 2.481], [4.338, 9.246, 5.845], [10.27, 10.327, 2.412]], "N": [[9.599, 6.155, 8.174], [7.662, 6.559, 2.42], [6.194, 6.951, 7.755], [4.4, 5.366, 6.45], [8.618, 8.939, 8.436], [4.311, 10.469, 7.541], [7.712, 6.637, 10.2], [9.201, 1.235, 8.946], [3.187, 2.591, 7.129], [5.174, 6.935, 1.305], [3.472, 0.478, 4.874], [4.637, 6.682, 4.06], [3.676, 4.488, 1.475], [9.138, 3.844, 9.73], [6.108, 9.606, 1.964], [0.928, 9.302, 1.023], [1.64, 0.414, 9.206], [2.457, 2.8, 10.253], [8.757, 0.008, 5.997], [1.126, 5.369, 10.096], [8.537, 0.216, 3.379], [7.46, 7.811, 4.801], [3.415, 9.59, 2.032], [0.628, 8.371, 8.873]], "O": [[6.951, 3.852, 7.735], [5.684, 2.479, 6.099], [10.082, 6.143, 4.121], [6.704, 0.844, 8.523], [7.617, 1.499, 0.894], [8.752, 9.343, 0.88], [0.783, 3.162, 7.963], [3.46, 7.899, 7.065], [3.852, 5.296, 9.026], [3.099, 1.685, 2.139], [3.167, 8.315, 9.793], [10.241, 7.928, 6.299], [5.81, 9.765, 4.586], [7.496, 5.106, 5.277], [8.944, 2.727, 6.471], [2.224, 6.808, 2.001], [0.705, 9.774, 4.092], [4.441, 0.47, 10.305], [5.533, 2.021, 2.538], [1.474, 5.452, 6.334], [6.635, 3.997, 0.969], [2.052, 7.311, 4.665], [0.539, 3.85, 2.03], [0.272, 1.207, 0.977], [7.946, 2.753, 4.27], [2.545, 4.449, 4.271], [10.088, 6.751, 0.965], [5.899, 9.157, 9.472], [5.344, 2.888, 9.541], [1.255, 10.169, 6.513], [0.554, 1.892, 4.87]], "Si": [[5.28, 0.08, 8.892], [9.823, 7.793, 7.962]]}}, "run_times": ["melt and quench on the learned potential PET-MAD-S 1.6 (with VASP's single points, to correct its pressure), 6 runs (98 to 102 atoms): 8,183 to 12,867 s each on 4 vCPUs (AMD EPYC).", "r²SCAN+rVV10 relaxation in VASP, 6 runs (98 to 102 atoms): 226 to 535 s each on 16 vCPUs (AMD EPYC, Intel Xeon).", "r²SCAN response to a field in VASP, 4 runs (98 to 100 atoms): 552 to 1,668 s each on 16 vCPUs (AMD EPYC, Intel Xeon).", "r²SCAN+rVV10 force constants in VASP, 4 runs (98 to 100 atoms): 471 to 592 s each on 16 vCPUs (AMD EPYC).", "r²SCAN+rVV10 elastic constants in VASP, 6 runs (98 to 102 atoms): 553 to 1,174 s each on 16 vCPUs (AMD EPYC, Intel Xeon).", "HSE06 levels in VASP, 4 runs (98 to 100 atoms): 92 to 380 s each on 16 vCPUs (AMD EPYC).", "r²SCAN optical spectrum in VASP, 4 runs (98 to 100 atoms): 414 to 504 s each on 16 vCPUs (AMD EPYC, Intel Xeon)."]}